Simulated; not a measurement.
{"formula": "Rb2MnF5", "space_group": "P4/mmm", "property": "phonon spectrum", "method": {"name": "harmonic phonons by finite displacements in r²SCAN+U", "program": "The DFT code for the forces and phonopy 4.13 for the interpolation, with our own scripts for the force constants and sums", "known_error": "In our tests of r²SCAN on magnetic insulators, mostly with a U, the highest optical frequency at Γ, without any longitudinal shift, was typically 1% from the measured one and at worst 35% (17 crystals), and the entropy, which lacks the spins' part, up to 22% too low (4)."}, "notes": ["The force constants are from frozen waves at 7 distinct wavevectors, on a superlattice that is at least 14 Å across.", "The LO–TO splitting is from Born charges and ε∞ found by perturbation theory with PBEsol+U, on the crystal as relaxed in PBEsol+U, with a U of 3.9 eV on Mn, so the longitudinal modes and the highest frequency are less sure than the rest.", "The optical frequencies at Γ are without the shift of the longitudinal modes.", "The sums over the modes are given whether or not the crystal survives to each temperature, and leave out anharmonicity, thermal expansion and the spins' part.", "An instability between the calculated wavevectors could be missed, as could a weak one to a uniform strain.", "The Debye temperature is that of a Debye spectrum with the same mean frequency, and can lie far from the usual one, which rests on the sound waves.", "The dispersion's lines are in the reciprocal axes of the conventional cell, and run from Γ up to the wave that doubles the primitive cell. A point with * is interpolated, which is least sure for the lowest branches, and can make a real mode imaginary. At ζ = 0 the longitudinal modes have their shift for that direction.", "The remaining notes are on the crystal's structure and ground state.", "In our tests on five chlorides and bromides, the gap in r²SCAN with a U was up to 1.5 eV too narrow. We have tested no fluoride, whose gap may be several eV too narrow.", "r²SCAN+U can choose the wrong magnetic order, or give one to a crystal that really has none."], "structure": {"cell": {"a": 6.032, "c": 4.155}, "sites": [["Rb", "2e", 0, 0.5, 0.5], ["Mn", "1a", 0, 0, 0], ["F", "1b", 0, 0, 0.5], ["F", "4j", 0.2187, 0.2187, 0]], "relaxed_in": "r²SCAN+U (U = 1.7 eV on Mn)", "starting_structure": "a calculated one from the Materials Project"}, "values": {"has_imaginary_modes": false, "highest_frequency_cm-1": 614, "optical_frequencies_at_gamma_cm-1": [63, 64, 64, 91, 97, 110, 110, 165, 165, 172, 176, 176, 259, 277, 277, 299, 345, 428, 520, 563, 563], "highest_longitudinal_frequency_at_gamma_cm-1": 609, "frequencies_at_zone_boundary_cm-1": {"M": [23, 62, 62, 72, 73, 82, 94, 94, 108, 120, 162, 162, 177, 179, 179, 260, 274, 292, 292, 394, 428, 517, 583, 583], "X": [31, 35, 48, 53, 63, 90, 101, 106, 110, 111, 163, 165, 174, 175, 181, 260, 275, 294, 296, 361, 428, 518, 553, 614], "A": [35, 68, 68, 68, 74, 74, 81, 88, 108, 116, 116, 168, 181, 249, 249, 269, 269, 277, 346, 382, 401, 541, 561, 561], "Z": [38, 38, 66, 66, 84, 87, 90, 90, 97, 97, 107, 180, 185, 233, 233, 271, 271, 282, 343, 367, 414, 542, 560, 560], "R": [50, 53, 59, 72, 76, 86, 89, 94, 96, 98, 117, 175, 180, 233, 251, 268, 273, 279, 355, 358, 406, 541, 550, 577]}, "dispersion_cm-1": {"(ζ, 0, 0)": {"ζ = 0": [0, 0, 0, 63, 64, 67, 91, 97, 110, 147, 165, 165, 172, 176, 176, 259, 277, 287, 299, 345, 428, 520, 563, 609], "ζ = 1/8*": [9, 12, 23, 62, 63, 69, 92, 97, 110, 144, 165, 165, 172, 176, 177, 259, 277, 287, 299, 348, 428, 520, 561, 610], "ζ = 1/4*": [18, 24, 41, 57, 63, 76, 94, 96, 110, 137, 164, 165, 173, 176, 179, 260, 276, 289, 298, 353, 428, 519, 558, 612], "ζ = 3/8*": [27, 32, 50, 51, 63, 91, 91, 99, 110, 125, 163, 165, 174, 176, 180, 260, 275, 292, 297, 359, 428, 519, 555, 613], "ζ = 1/2": [31, 35, 48, 53, 63, 90, 101, 106, 110, 111, 163, 165, 174, 175, 181, 260, 275, 294, 296, 361, 428, 518, 553, 614]}, "(ζ, ζ, 0)": {"ζ = 0": [0, 0, 0, 63, 64, 67, 91, 97, 110, 147, 165, 165, 172, 176, 176, 259, 277, 287, 299, 345, 428, 520, 563, 609], "ζ = 1/8*": [18, 20, 29, 62, 63, 70, 94, 96, 108, 143, 165, 165, 173, 177, 177, 259, 277, 288, 299, 352, 428, 520, 565, 606], "ζ = 1/4*": [33, 35, 53, 63, 63, 77, 90, 100, 104, 135, 164, 164, 174, 178, 178, 260, 275, 290, 296, 368, 428, 518, 571, 597], "ζ = 3/8*": [28, 52, 63, 68, 74, 81, 88, 98, 106, 125, 163, 163, 176, 179, 179, 260, 274, 292, 293, 386, 428, 517, 579, 587], "ζ = 1/2": [23, 62, 62, 72, 73, 82, 94, 94, 108, 120, 162, 162, 177, 179, 179, 260, 274, 292, 292, 394, 428, 517, 583, 583]}, "(0, 0, ζ)": {"ζ = 0": [0, 0, 0, 63, 64, 64, 91, 110, 110, 129, 165, 165, 172, 176, 176, 277, 277, 299, 308, 345, 480, 520, 563, 563], "ζ = 1/8*": [16, 16, 48, 65, 65, 67, 90, 106, 106, 139, 145, 145, 173, 195, 195, 277, 277, 296, 314, 345, 470, 529, 563, 563], "ζ = 1/4*": [29, 29, 66, 66, 75, 81, 89, 96, 96, 124, 124, 161, 176, 215, 215, 275, 275, 290, 329, 344, 450, 539, 562, 562], "ζ = 3/8*": [37, 37, 69, 69, 81, 86, 86, 87, 101, 108, 108, 179, 179, 228, 228, 273, 273, 284, 343, 351, 428, 542, 560, 560], "ζ = 1/2": [38, 38, 66, 66, 84, 87, 90, 90, 97, 97, 107, 180, 185, 233, 233, 271, 271, 282, 343, 367, 414, 542, 560, 560]}}, "density_of_states": {"bin_width_cm-1": 40, "percent_of_modes": [4, 16, 21, 6, 9, 5, 9, 6, 4, 2, 4, 0, 0, 6, 6, 1]}, "mean_frequency_cm-1": 220, "mean_frequency_by_element_cm-1": {"Rb": 74, "Mn": 310, "F": 260}, "debye_temperature_of_the_mean_frequency_K": 422, "widest_gap_cm-1": 37, "branch_groups": [{"branches": 15, "range_cm-1": [0, 251], "kinetic_energy_percent": {"F": 53, "Rb": 40}}, {"branches": 5, "range_cm-1": [259, 394], "kinetic_energy_percent": {"F": 82, "Mn": 17}}, {"branches": 1, "range_cm-1": [401, 480], "kinetic_energy_percent": {"F": 91}}, {"branches": 1, "range_cm-1": [517, 542], "kinetic_energy_percent": {"F": 99}}, {"branches": 2, "range_cm-1": [550, 614], "kinetic_energy_percent": {"F": 56, "Mn": 44}}], "zero_point_energy_meV_per_atom": 41.0, "vibrational_free_energy_meV_per_atom": {"50 K": 40, "100 K": 35, "200 K": 16, "298 K": -13, "600 K": -143, "1000 K": -374}, "vibrational_entropy_J_per_K_mol_atoms": {"50 K": 5.1, "100 K": 12.6, "200 K": 24.3, "298 K": 32.6, "600 K": 48.8, "1000 K": 61.3}, "isochoric_heat_capacity_J_per_K_mol_atoms": {"50 K": 8.0, "100 K": 13.9, "200 K": 19.6, "298 K": 22.0, "600 K": 24.1, "1000 K": 24.6}, "isochoric_specific_heat_at_298_K_J_per_g_K": 0.548, "mean_on_site_force_constant_N_per_m": {"Rb": 33, "Mn": 435, "F": 103}, "rms_displacement_along_one_axis_at_298_K_Å": {"Rb": 0.161, "Mn": 0.109, "F": 0.158}, "rms_displacement_along_one_axis_at_0_K_Å": {"Rb": 0.056, "Mn": 0.044, "F": 0.073}, "rms_displacement_by_axis_at_298_K_Å": {"Rb": {"c": 0.137, "perpendicular to c": 0.172}, "Mn": {"c": 0.088, "perpendicular to c": 0.119}, "F": {"c": 0.154, "perpendicular to c": 0.159}}}, "ground_state": {"method": "r²SCAN+U", "program": "dft", "energy_above_hull_meV_per_atom": 0, "magnetic_order": "antiferromagnetic"}, "notes_on_the_results": {"notes": ["The zone's boundary is listed only where a wave doubles the cell. The softest mode there has 91% of its kinetic energy on Rb, and moves the atoms mostly perpendicular to c. Rb moves furthest.", "The forces are those of its calculated antiferromagnetic order at 0 K."]}, "run_times": {"this_property": ["r²SCAN+U single point (16 atoms, 128 k-points, spin-polarised): 30 s on 4 vCPUs (AMD EPYC).", "r²SCAN+U single point, 34 runs (spin-polarised): from 16 s (16 atoms, 128 k-points) to 90 s (32 atoms, 64 k-points) on 16 vCPUs, summing to 24 min.", "PBEsol+U single point, 5 runs (16 atoms, spin-polarised): from 4 s (3×3×3 k-mesh, light settings) to 11 s (32 k-points) on 4 vCPUs (AMD EPYC), summing to 39 s.", "PBEsol+U search for the lowest filling of the orbitals, 2 runs (16 atoms, 2×2×2 k-mesh, spin-polarised, light settings): 4 to 5 s each on 4 vCPUs (AMD EPYC).", "PBEsol+U relaxation (16 atoms, 32 k-points, spin-polarised, 4 steps): 17 s on 4 vCPUs (AMD EPYC).", "PBEsol+U single point with band energies, 2 runs (16 atoms, 5×5×5 k-mesh, spin-polarised): 8 s (bands at 38 k-points) and 10 s (bands at 29 k-points) on 16 vCPUs (AMD EPYC).", "PBEsol+U DFPT permittivity and Born charges with their ground state (16 atoms, 4×4×4 k-mesh, further k-points of its own for the field's response, spin-polarised): 22 s on 16 vCPUs (AMD EPYC).", "phonopy, phonon spectrum and thermal properties from given force constants (8 atoms): 2 s on 4 vCPUs (AMD EPYC).", "phonopy, phonon density of states from given force constants (8 atoms): 2 s on 4 vCPUs (AMD EPYC).", "phonopy, phonon dispersion from given force constants (8 atoms): 2 s on 4 vCPUs (AMD EPYC).", "Together these used 6.7 vCPU-hours."]}}